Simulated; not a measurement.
{"formula": "Li2TcI6", "space_group": "R-3", "property": "relaxed structure and formation energy", "method": {"name": "r²SCAN+rVV10", "program": "our DFT code", "known_error": "On layered crystals in our tests, it missed measured formation enthalpies by 0.08 eV per atom and volumes by 1.9% on average. Its competing phases and elements may have used any of our builds. Put on one zero, their energies agreed within 0.13 meV per atom in nine of ten, but about one magnetic run in fifty ended in another state."}, "notes": ["A learned potential took the relaxation's first steps, and DFT finished it. No distortion of lower symmetry was looked for, except any that an order of spins or orbitals brings, so the crystal may be unstable against one.", "The values with spin–orbit coupling rest on a further run, with no atom moved and the spins started along c. All the others leave it out. In our tests on six compounds, our DFT code and VASP differed by 0.01 eV per atom on average in the coupling's effect on the formation energy.", "The hull is built from a list of measured and predicted phases of these elements, in the same method. Most of those were relaxed by a learned potential and then loosely by DFT, which in a few left the potential's cell as it was.", "In our tests the cohesive energies of 22 transition metals missed by 0.4 eV per atom on average, and a compound carries its elements' errors in proportion.", "The density takes Tc's mass number as 98.", "The formation energy is relative to bcc Li, hcp Tc and solid I₂.", "Technetium has no stable isotope, so this crystal is radioactive.", "Its gap is called direct or indirect in the zone of the magnetic cell, which is twice as large as the crystal's primitive cell and folds its bands.", "Without a U, the gap in r²SCAN+rVV10 of a compound with moments on an open d shell can be several times too narrow.", "With spin–orbit coupling a gap in r²SCAN+rVV10 is usually too narrow, so it needn't be nearer the real one than the gap without.", "r²SCAN+rVV10 can choose the wrong magnetic order, or give one to a crystal that really has none."], "values": {"formation_energy_eV_per_atom": -0.746, "energy_above_hull_meV_per_atom": 0, "cohesive_energy_eV_per_atom": 2.81, "band_gap_eV": 1.17, "gap_is_direct": false, "least_direct_gap_eV": 1.19, "density_g_per_cm3": 5.0, "volume_Å3_per_atom": 32.23, "magnetic_order": "antiferromagnetic", "kind_of_order_is_decided_in_this_method": true, "net_moment_μB_per_formula_unit": 0.0, "formation_energy_with_spin_orbit_eV_per_atom": -0.734, "band_gap_with_spin_orbit_eV": 0.84, "dimensions_of_bonding": 2, "is_polar": false, "nearest_neighbours_Å": {"Tc–I": 2.75, "Li–I": 2.92}, "neighbours": {"Li": "6 I (3 at 2.92 and 3 at 2.93 Å) [LiI₆ octahedron, angles 84 to 94°]", "Tc": "6 I at 2.75 Å [TcI₆ octahedron]", "I": "1 Tc at 2.75 Å and 2 Li at 2.92 and 2.93 Å"}, "lowest_mixture_of_other_formulas": [{"formula": "TcI4", "space_group": "Pbca", "share_of_atoms": 0.556, "formation_energy_eV_per_atom": -0.215, "structure_is_by_analogy": true}, {"formula": "LiI", "space_group": "Fm-3m", "share_of_atoms": 0.444, "formation_energy_eV_per_atom": -1.365, "structure_is_from": "the Materials Project"}], "energy_above_that_mixture_meV_per_atom": -20}, "structure": {"cell": {"a": 7.106, "c": 19.9}, "sites": [["Li", "6c", 0, 0, 0.3315], ["Tc", "3a", 0, 0, 0], ["I", "18f", 0.0051, 0.3158, 0.0809]], "relaxed_in": "r²SCAN+rVV10", "before_relaxation": {"source": "a calculated one, made by putting other elements into a structure from the Materials Project or the Crystallography Open Database and relaxing it with the learned potential PET-OMat", "space_group": "R-3", "cell": {"a": 7.201, "c": 21.396}, "sites": [["Li", "6c", 0, 0, 0.3324], ["Tc", "3a", 0, 0, 0], ["I", "18f", 0.0028, 0.3122, 0.0751]]}}, "notes_on_the_results": {"notes": ["Through its 6 I, Li shares edges with 3 Li and 3 Tc. Through its 6 I, Tc shares edges with 6 Li.", "The strongest bonds, judged by their lengths, form layers, and the shortest contact between those is I–I at 4.11 Å.", "Another structure of this formula, one built by analogy with a form of K₂TcI₆, in space group P2_1/c, lies 42 meV per atom above the crystal.", "The relaxed crystal is itself among the listed phases, one from our own calculations."]}, "run_times": {"relaxation_and_ground_state": ["Our DFT code, r²SCAN+rVV10 single point, 6 runs: from 5 s (9 atoms, 25 k-points, light settings) to 13 s (18 atoms, 16 k-points, spin-polarised, light settings) on 4 vCPUs (AMD EPYC), summing to 59 s.", "Our DFT code, r²SCAN+rVV10 single point, 5 runs (18 atoms, spin-polarised, light settings): from 7 s to 13 s (both of those: 32 k-points) on 16 vCPUs (AMD EPYC), summing to 51 s.", "Our DFT code, r²SCAN+rVV10 relaxation, 4 runs (spin-polarised): from 11 s (9 atoms, 162 k-points, 2 steps) to 44 s (18 atoms, 100 k-points, 4 steps) on 16 vCPUs (AMD EPYC), summing to 83 s.", "Our DFT code, r²SCAN+rVV10 single point with band energies, 3 runs (18 atoms, spin-polarised): from 14 s (12 k-points, bands at 11 k-points) to 65 s (100 k-points, bands at 51 k-points) on 16 vCPUs (AMD EPYC), summing to 2.1 min.", "Our DFT code, r²SCAN+rVV10+SOC single point with band energies, 2 runs (18 atoms, 12 k-points): 30 s (bands at 11 k-points) and 42 s (with a search for the band edges over many further k-points) on 16 vCPUs (AMD EPYC).", "Together these used 93 vCPU-minutes."]}}